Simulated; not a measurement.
{"formula": "Pd12CuAu3", "space_group": "P4/mmm", "property": "electric field gradients and quadrupole couplings", "method": {"name": "r²SCAN", "program": "dft", "known_error": "In our tests on 74 crystals, none a known magnet or with a U, 83 quadrupole couplings lay typically 10% from the measured ones, but small ones can be far off, and in four salts with nearly degenerate d orbitals Fe's Mössbauer splittings were mostly 1.6 to 3 times too large."}, "notes": ["Spin–orbit coupling is left out, which can move the gradients at and beside Au. In our tests it moved some heavy elements' by next to nothing, and Bi's in Bi₂Se₃ by over half.", "The gradients are those of the magnetic state, whose order, uneven filling of the orbitals or slight distortion can give a site a gradient or an asymmetry that the structure's symmetry forbids. An NQR line leaves out the hyperfine field of that order, which would split it."], "caution": "Some of these results are doubtful; see the notes after them.", "structure": {"cell": {"a": 3.937, "c": 15.696}, "sites": [["Pd", "1a", 0, 0, 0], ["Pd", "1b", 0, 0, 0.5], ["Pd", "2g", 0, 0, 0.2445], ["Pd", "4i", 0, 0.5, 0.1171], ["Pd", "4i", 0, 0.5, 0.3724], ["Cu", "1c", 0.5, 0.5, 0], ["Au", "1d", 0.5, 0.5, 0.5], ["Au", "2h", 0.5, 0.5, 0.245]], "relaxed_in": "r²SCAN", "starting_structure": "a calculated one from the Alexandria database"}, "values": {"sites": null}, "ground_state": {"method": "r²SCAN", "program": "dft", "energy_above_hull_meV_per_atom": 1, "magnetic_order": "ferromagnetic", "kind_of_order_is_decided_in_this_method": false}, "notes_on_the_results": {"notes": ["The gradients are for atoms at rest. Vzz is the tensor's principal value of largest size, in 10²¹ V/m², and η its asymmetry. C_Q is the size of eQVzz/h, for ¹⁹⁷Au, which has spin 3/2 and Q = +547 mb (Stone, IAEA, INDC(NDS)-0833, 2021). A site's number counts its element's sites in the structure's order. None is given as a value, since a gradient at Au didn't settle.", "The gradient at Au1 didn't settle, since its Vzz of about −0.07 changes by 0.13 on a coarser mesh of k-points.", "At Au2, Vzz = +0.25 along c and η = 0, so ¹⁹⁷Au has C_Q = 3.27 MHz and its NQR line at 1.63 MHz. A coarser mesh of k-points changes it by 20%.", "By Löwdin's projections, Au2's d orbitals hold 9.72 electrons, and dxy + dx²−y² − (dxz + dyz)/2 − dz² is 0.00, with z along the axis of Vzz. These counts move charge from anions to cations, so they compare only between sites with like neighbours, and to about 0.03 electron. A positive imbalance makes Vzz more positive, but uneven p orbitals, which aren't counted, often outweigh it.", "Vzz at other sites: Pd1 +1.79, Pd2 +2.68, Pd3 +3.05, Pd4 +2.19, Pd5 +2.88, Cu −0.21.", "At another element's site that isn't called unsure, a coarser mesh of k-points may change the gradient by up to a quarter, or by 0.04 × 10²¹ V/m² where it is small.", "The remaining notes are on the crystal's structure and ground state.", "The magnetic order is undecided, since the lowest states are too close to rank with confidence. DFT often gives a metal weak moments that the real one lacks, so this one's may not be real."]}, "run_times": {"this_property": ["r²SCAN single point with electric field gradients, 2 runs (16 atoms, spin-polarised, 800 eV cutoff): 1.8 min (392 k-points) and 3.8 min (768 k-points) on 16 vCPUs (Intel Xeon).", "r²SCAN single point (16 atoms, 864 k-points, spin-polarised): 86 s on 16 vCPUs (Intel Xeon).", "Together these used 1.9 vCPU-hours."]}}